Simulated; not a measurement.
{"formula": "Bi2Ti2O7", "space_group": "C2/m", "property": "point defect", "of": {"defect": "Sn on Bi's site"}, "method": {"name": "r²SCAN supercell at one k-point, searched from several starting structures in PBEsol, relaxed in VASP, given its energies by single points in our DFT code, corrected for its size, and set against HSE06's band edges", "program": "VASP 6.6.1 for the supercells' structures, with our DFT code for their energies, our DFT code for the band edges and the permittivity, and pydefect 0.10.1 for the correction", "known_error": "Twenty donors' levels were 0.15 eV from measured ones on average, but the seven deeper than 0.1 eV were 0.4 off and the worst 1.4; formation energies were 0.5 eV off for Schottky and Frenkel pairs, nearly all in halides, and a like calculation of neutral oxygen vacancies was 0.8 eV off. All those tests but the oxygen vacancies' had VASP's energies for the supercells, and not our DFT code's. The cells weren't relaxed again in our DFT code, which would usually change the energies only slightly."}, "notes": ["Charges from +1 to −1 were calculated, in a supercell of 66 atoms whose images lie 9.7 Å apart. There, at one mean-value k-point, away from Γ, VASP relaxed nine defect structures with PBEsol, and then, with r²SCAN, the best at each charge that the defect held. A relaxation stops, often at its first step in the second functional, once it is predicted to gain under 4 meV more in the first or 8 meV in the second, and that gain is counted. One that runs out of steps may have up to 50 meV left. The size correction (after Kumagai and Oba) uses a static permittivity of 14 to 42 by axis.", "Only the nearest neighbours are listed, so longer bonds may be left out. In such a compound of Bi and Ti, HSE06's gap may be too wide as well as too narrow, and the levels' depths err with it. The edges' error also passes into the formation energies of charged states, and of those with a shallow or localised carrier.", "The remaining notes are on the crystal's structure and ground state.", "With spin–orbit coupling a gap in r²SCAN is usually too narrow, so it needn't be nearer the real one than the gap without."], "caution": "Some of these results are doubtful; see the notes after them.", "values": {"host_band_gap_eV": 3.86, "stable_charges": [1, -1], "transition_levels": [{"charges": "+1/-1", "above_valence_band_eV": 2.46, "below_conduction_band_eV": 1.4}], "formation_energy_with_fermi_level_at_valence_band_top_eV": {"+1": -1.5, "0": 1.55, "-1": 3.42}, "formation_energy_with_fermi_level_in_mid_gap_eV": 0.43, "growth_for_these_energies": {"favours_the_defect": "most", "chemical_potentials_from_elements_at_0_K_eV": {"Sn": -1.13, "Bi": 0.0}, "in_equilibrium_with": ["the phases into which the crystal would decompose, in its place", "elemental Bi", "solid Bi₄Ti₃O₁₂ from the Materials Project", "solid Bi₂Ti₄O₁₁ from the Materials Project", "solid Bi₂Sn₂O₇ from OQMD"]}}, "structure": {"cell": {"a": 7.598, "b": 8.203, "c": 5.18, "beta": 96.2}, "sites": [["Bi", "4g", 0, 0.2845, 0], ["Ti", "4i", 0.2391, 0, 0.4594], ["O", "2c", 0, 0, 0.5], ["O", "4i", 0.3922, 0, 0.7719], ["O", "8j", 0.2254, 0.3279, 0.7408]], "relaxed_in": "r²SCAN", "starting_structure": "a calculated one from the Alexandria database"}, "ground_state": {"method": "r²SCAN", "program": "our DFT code", "energy_above_hull_meV_per_atom": 47, "magnetic_order": "none"}, "notes_on_the_results": {"notes": ["Aligned by the mean electrostatic potential, HSE06's valence-band top lies 0.40 eV below r²SCAN's, and its conduction-band bottom 0.36 eV above r²SCAN's, whose gap is 3.10 eV with the supercell's settings. These values leave out spin–orbit coupling, which narrows the ground state's gap by 0.32 eV. Unless it is said below, a deep level stays put while those edges move, so its depth changes by that edge's shift.", "The formation energies and levels are from single points in our DFT code with r²SCAN, at the same k-point, on the structures that VASP relaxed: the perfect cell's and the defect's at charges of +1, 0 and −1. The elements' energies are our DFT code's too, as the chemical potentials are. The structures, the spins and the orbitals that decide which states count are VASP's. So are r²SCAN's own gap and band edges above.", "The level (+1/−1) takes more than one electron at once (negative U), and there the charge 0 lies 0.59 eV higher.", "At a charge of −1, it has 6 O at 2.24 to 2.68 Å, where Bi had 6 O at 2.23 to 2.53 Å. At a charge of +1, it has 6 O at 2.07 to 2.12 Å, where Bi had 6 O at 2.23 to 2.53 Å.", "These energies put the crystal 47 meV per atom above its competing phases of other formulas, so it is taken as level with them, which narrows the chemical potentials' range or fixes them.", "O₂ is taken as no richer than at 1000 K and 1 bar, and all else is at 0 K. With the Fermi level less than 1.50 eV above the valence-band top, or less than 0.43 eV below the conduction-band bottom, its energy is below zero, so it would form until it had pushed the Fermi level back.", "The remaining notes are on the crystal's structure and ground state.", "Another structure of this formula, one from the Materials Project in space group Pna2_1, lies 29 meV per atom below the crystal.", "Without spin–orbit coupling, a wide gap in r²SCAN of an oxide of Bi is typically within about 10% of the measured edge of absorption."]}, "run_times": {"this_property": ["Our DFT code, r²SCAN single point, 5 runs: from 7 s (11 atoms, 54 k-points) to 40 s (66 atoms, 1 k-point, spin-polarised) on 4 vCPUs, summing to 1.8 min.", "Our DFT code, HSE06 single point with band energies (11 atoms, 36 k-points, bands at 4 k-points): 45 s on 16 vCPUs (AMD EPYC).", "Our DFT code, r²SCAN single point with band energies (11 atoms, 128 k-points, bands at 4 k-points): 8 s on 4 vCPUs (AMD EPYC).", "Our DFT code, r²SCAN DFPT Γ-point phonons, permittivity and Born charges with their ground state (11 atoms, 54 k-points, further k-points of its own for the field's response): 20 s on 16 vCPUs (AMD EPYC).", "pydefect, finite-size charge corrections, 8 runs: 2 s each on 4 vCPUs (AMD EPYC), summing to 16 s.", "Its runs, timed or not, include those on the perfect crystal, and any on an element, but not those behind its hull of competing phases."]}}